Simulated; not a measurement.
{"material": "amorphous SiO₂/largely crystalline HfO₂ with an oxide layer of 75% Ag and 25% C", "family": "dipole layers between amorphous silica and largely crystalline hafnia", "design": {"dopant": "C", "codopant": "Ag", "share": 75}, "added_cations_1e14_per_cm2": {"Ag": 5.44, "C": 1.81}, "method": "Learned potentials made this structure. NEP89 quenched the two films, and PET-MAD relaxed them, and then, with every mass set to 25 u, melted the middle of the stack at 5000 K, held it at 3200 K for 4.5 ps, cooled it to 1400 K in 9 ps and then to 100 K, and relaxed it. r²SCAN at 500 eV (PAW, Γ point, dipole correction) then relaxed it for up to 12 steps, towards 0.12 eV/Å. Atoms tagged 0 stayed where the potentials put them, and those tagged 2 moved as one body. The undoped stacks' and crystalline oxides' values were calculated beforehand in the DFT code, with the same PAW files. A threshold shift is the vacuum step of a blank, which is the same stack with a layer of HfO₂, less this stack's. In trials with C alone, no chain of bonds joined the silica to the hafnia in 12 of 16 cells. The shift of such a cell is that of two separate faces with the oxide between them, and not of a bonded gate stack. About half of the carbon was free CO₂.", "check_against_measurements": "This method missed its check: for six elements, differences between mean shifts were 0.32 V off, where 0.25 was allowed and predicting no change gives 0.44. That supports a large change's direction, and not its size. The other quantities are unchecked. No measured shift was compared for Ag. No measured shift was compared for C.", "limits": "There is no silicon channel, gate metal or fixed charge, and the layer was put at the interface by hand. The potentials have no explicit long-range electrostatics. PET-MAD's energies favour large dipoles more than r²SCAN's do, so it probably exaggerates differences between layers. The slab's free faces can set its gap. The melt's height is fixed by an assumed volume for each oxide, which the added thickness mostly repeats.", "note": "This is one small glass. Its step scatters from glass to glass by 0.6 to 1.2 V, depending on the layer, so only the mean of many is a prediction. A state's shares are as the DFT code divides it among the atoms, and another division would give other shares.", "zero_of_the_shifts": "The blank only adds HfO₂ to HfO₂, which should shift nothing, yet its vacuum step lies 0.26 ± 0.05 V from that of the stack with no layer, for an unknown cause. So the zero of these shifts is unsure by about that much, and those from the blank were mostly more negative than the measured ones.", "threshold_shift_of_all_cells_V": {"mean": -0.906, "standard_error": 0.093, "cells": 125, "mean_from_the_stack_with_no_layer": -0.631}, "r2SCAN": {"vacuum_step_hafnia_less_silica_eV": 1.427, "slab_gap_eV": 0.633, "highest_filled_state_shares": {"O": 0.43, "Si": 0.0, "Hf": 0.05, "Ag": 0.52, "C": 0.0}, "lowest_empty_state_shares": {"O": 0.42, "Si": 0.06, "Hf": 0.0, "Ag": 0.51, "C": 0.02}, "threshold_shift_V": -3.104, "largest_force_left_eV_per_angstrom": 0.22, "dopants": {"Ag": {"effective_coordination_number": 3.18, "oxygen_bond_angstrom": 2.294, "share_of_its_oxygens_on_Si": 0.32, "share_of_its_oxygens_on_Hf": 0.63}, "C": {"effective_coordination_number": 2.36, "oxygen_bond_angstrom": 1.218, "share_of_its_oxygens_on_Si": 0.0, "share_of_its_oxygens_on_Hf": 0.4}}, "Si_O_Si_bridges": 47, "oxygens_on_one_Si": 2, "O_O_bonds": 0}, "structure_from_the_learned_potentials": {"cell_angstrom": [10.5, 10.5, 29.0], "elements": "O O O O Si O O Si Si Si O O Si O O O O Si Si O O O O O Si Si O Si O O O O O Si Si Si O Si Si Si Si O O O O O O Si O O O O O O O O O O Si Si Si O O Si O O Si O O O Si O O O Hf O O Hf O O O Hf O O Hf O Hf Hf O O O O Hf Hf Hf O O O Hf Hf O O O O O O O Hf Hf Hf Hf O O Hf Hf O O O O Hf O O Hf Hf O Hf O Hf O O O Hf O O O O O O Hf O O O O O O O O Ag Ag O Ag Ag O C Ag O Ag O C", "tags": "010010111110011101101110100110101000000001110010011010100001000001101110212112121222212221121112211222222211111112221111121121121212121222221211111111111111111", "positions_angstrom": [[6.782, 2.084, 7.425], [9.544, 8.277, 10.523], [2.41, 1.189, 8.222], [6.141, 0.869, 5.185], [1.249, 6.155, 12.022], [6.708, 7.78, 6.453], [5.36, 7.382, 12.184], [0.008, 2.045, 10.787], [10.198, 5.026, 9.685], [6.568, 8.391, 11.746], [2.695, 2.968, 12.264], [4.824, 8.987, 5.306], [7.979, 6.825, 6.871], [5.116, 2.096, 11.9], [4.627, 6.091, 9.944], [0.877, 5.731, 10.499], [10.348, 5.186, 8.107], [2.446, 0.416, 9.643], [8.438, 7.368, 9.773], [9.706, 1.882, 7.827], [1.387, 1.274, 10.49], [10.27, 9.726, 12.774], [8.755, 5.756, 10.071], [5.014, 4.557, 7.622], [5.273, 0.722, 11.03], [10.426, 5.354, 6.491], [1.465, 5.712, 6.039], [1.319, 3.258, 13.102], [2.086, 9.376, 9.289], [2.702, 5.34, 8.317], [10.14, 3.45, 10.023], [10.083, 3.88, 5.935], [0.078, 2.472, 12.335], [9.359, 0.531, 8.662], [7.016, 2.098, 5.812], [4.957, 0.007, 5.913], [5.346, 5.989, 5.363], [6.513, 0.741, 8.282], [1.21, 9.049, 7.945], [5.143, 7.518, 5.973], [9.977, 2.309, 6.281], [6.971, 7.848, 10.249], [0.108, 7.174, 12.576], [1.117, 4.873, 12.994], [9.336, 6.486, 5.996], [7.905, 10.429, 8.3], [3.824, 0.333, 10.459], [2.366, 6.455, 7.19], [0.948, 1.643, 5.946], [5.99, 9.935, 11.708], [6.168, 1.233, 9.762], [7.331, 5.355, 7.061], [9.834, 4.928, 16.242], [8.602, 1.874, 5.472], [4.011, 3.588, 9.94], [1.222, 7.476, 7.735], [6.362, 3.542, 5.412], [3.753, 7.246, 6.836], [2.174, 0.802, 6.626], [4.349, 6.27, 11.571], [5.979, 4.816, 6.342], [10.334, 9.829, 8.22], [5.356, 10.391, 7.511], [4.13, 4.898, 8.938], [1.809, 9.721, 6.598], [2.799, 6.673, 11.901], [4.103, 3.354, 11.586], [3.577, 0.885, 5.805], [9.367, 1.016, 10.22], [4.639, 4.772, 12.187], [9.588, 8.422, 12.172], [8.545, 7.534, 8.191], [7.675, 5.58, 21.988], [7.76, 7.024, 18.069], [2.423, 6.7, 22.285], [2.399, 6.878, 20.192], [1.833, 4.237, 17.128], [9.425, 1.448, 22.286], [5.76, 8.318, 15.125], [7.673, 8.107, 21.796], [0.854, 6.929, 18.015], [4.173, 4.116, 23.385], [4.165, 2.859, 21.802], [5.924, 8.072, 23.748], [2.423, 1.451, 22.286], [3.271, 9.664, 16.875], [5.925, 6.698, 22.28], [4.172, 9.365, 23.383], [2.426, 5.266, 23.815], [4.061, 1.548, 18.074], [1.097, 1.792, 17.907], [0.67, 8.106, 21.799], [7.581, 8.323, 19.555], [2.483, 0.355, 18.294], [4.114, 2.786, 19.64], [5.926, 5.264, 23.809], [0.671, 2.857, 21.804], [3.875, 7.018, 18.015], [9.587, 0.789, 18.177], [5.924, 1.449, 22.285], [9.424, 2.821, 23.757], [2.421, 8.073, 23.754], [5.923, 0.013, 23.812], [2.424, 0.015, 23.813], [4.173, 0.334, 21.993], [7.673, 2.856, 21.801], [5.619, 6.428, 16.225], [3.985, 8.007, 16.18], [9.263, 5.4, 18.072], [0.676, 2.994, 19.685], [4.152, 8.152, 19.746], [9.602, 1.374, 16.239], [7.623, 3.897, 11.894], [0.673, 9.362, 23.384], [7.674, 9.361, 23.382], [9.424, 0.011, 23.813], [4.508, 4.51, 18.595], [8.145, 9.983, 18.58], [5.907, 6.777, 20.058], [0.321, 3.135, 16.386], [9.61, 3.151, 18.156], [7.674, 0.332, 21.995], [2.324, 5.475, 18.562], [5.961, 5.809, 18.201], [9.423, 8.07, 23.751], [0.772, 8.155, 19.561], [7.47, 6.826, 14.968], [7.675, 4.115, 23.382], [5.705, 9.165, 19.188], [9.423, 5.264, 23.811], [2.605, 9.376, 19.676], [0.674, 4.113, 23.388], [2.445, 4.04, 19.943], [5.923, 2.824, 23.753], [2.397, 1.561, 20.137], [0.674, 0.33, 21.994], [0.676, 5.579, 21.995], [2.422, 2.823, 23.758], [9.426, 6.698, 22.282], [4.165, 8.109, 21.799], [9.717, 1.521, 20.117], [4.173, 5.582, 21.994], [0.195, 4.952, 19.412], [2.656, 7.424, 14.96], [0.445, 9.825, 18.421], [1.248, 2.799, 14.607], [7.429, 4.548, 18.241], [0.914, 6.274, 15.517], [1.349, 8.923, 14.201], [5.763, 1.78, 20.233], [6.162, 0.656, 18.156], [7.467, 3.7, 9.316], [7.976, 8.316, 12.57], [7.732, 3.437, 12.96], [7.581, 2.726, 19.468], [9.424, 7.436, 20.07], [9.806, 0.324, 14.49], [7.846, 2.966, 14.007], [6.407, 7.194, 15.376]]}, "structure_after_r2SCAN": {"cell_angstrom": [10.5, 10.5, 29.0], "elements": "O O O O Si O O Si Si Si O O Si O O O O Si Si O O O O O Si Si O Si O O O O O Si Si Si O Si Si Si Si O O O O O O Si O O O O O O O O O O Si Si Si O O Si O O Si O O O Si O O O Hf O O Hf O O O Hf O O Hf O Hf Hf O O O O Hf Hf Hf O O O Hf Hf O O O O O O O Hf Hf Hf Hf O O Hf Hf O O O O Hf O O Hf Hf O Hf O Hf O O O Hf O O O O O O Hf O O O O O O O O Ag Ag O Ag Ag O C Ag O Ag O C", "tags": "010010111110011101101110100110101000000001110010011010100001000001101110212112121222212221121112211222222211111112221111121121121212121222221211111111111111111", "positions_angstrom": [[6.782, 2.084, 7.425], [9.541, 8.274, 10.514], [2.41, 1.189, 8.222], [6.141, 0.869, 5.185], [1.218, 6.16, 12.016], [6.708, 7.78, 6.453], [5.344, 7.393, 12.158], [-0.027, 2.047, 10.816], [10.124, 5.034, 9.687], [6.569, 8.396, 11.757], [2.688, 2.977, 12.188], [4.824, 8.987, 5.306], [7.979, 6.825, 6.871], [5.158, 2.133, 11.872], [4.612, 6.1, 9.932], [0.814, 5.732, 10.494], [10.348, 5.186, 8.107], [2.426, 0.427, 9.65], [8.417, 7.378, 9.781], [9.706, 1.882, 7.827], [1.338, 1.291, 10.443], [10.232, 9.815, 12.671], [8.69, 5.759, 10.075], [5.014, 4.557, 7.622], [5.255, 0.716, 11.05], [10.426, 5.354, 6.491], [1.465, 5.712, 6.039], [1.348, 3.26, 13.101], [2.096, 9.383, 9.28], [2.702, 5.34, 8.317], [10.033, 3.459, 10.074], [10.083, 3.88, 5.935], [0.093, 2.465, 12.358], [9.359, 0.531, 8.662], [7.016, 2.098, 5.812], [4.957, 0.007, 5.913], [5.346, 5.989, 5.363], [6.513, 0.741, 8.282], [1.21, 9.049, 7.945], [5.143, 7.518, 5.973], [9.977, 2.309, 6.281], [6.953, 7.894, 10.235], [0.149, 7.237, 12.58], [1.093, 4.862, 12.962], [9.336, 6.486, 5.996], [7.905, 10.429, 8.3], [3.792, 0.377, 10.488], [2.366, 6.455, 7.19], [0.948, 1.643, 5.946], [5.96, 9.94, 11.734], [6.166, 1.205, 9.777], [7.331, 5.355, 7.061], [10.432, 4.735, 16.495], [8.602, 1.874, 5.472], [4.019, 3.582, 9.92], [1.222, 7.476, 7.735], [6.362, 3.542, 5.412], [3.753, 7.246, 6.836], [2.174, 0.802, 6.626], [4.336, 6.278, 11.562], [5.979, 4.816, 6.342], [10.334, 9.829, 8.22], [5.356, 10.391, 7.511], [4.13, 4.898, 8.938], [1.809, 9.721, 6.598], [2.779, 6.644, 11.87], [4.103, 3.372, 11.567], [3.577, 0.885, 5.805], [9.324, 1.03, 10.223], [4.665, 4.778, 12.158], [9.604, 8.464, 12.166], [8.545, 7.534, 8.191], [8.413, 5.22, 22.053], [8.399, 6.809, 18.066], [3.161, 6.339, 22.35], [3.137, 6.538, 20.253], [2.549, 3.994, 17.083], [10.163, 1.088, 22.351], [6.204, 7.948, 15.019], [8.411, 7.746, 21.861], [1.634, 6.653, 18.091], [4.911, 3.756, 23.45], [4.903, 2.499, 21.867], [6.662, 7.712, 23.813], [3.161, 1.09, 22.351], [3.943, 9.361, 16.9], [6.664, 6.338, 22.345], [4.911, 9.005, 23.448], [3.164, 4.905, 23.88], [4.751, 1.246, 18.102], [1.81, 1.515, 17.962], [1.408, 7.746, 21.864], [8.262, 8.012, 19.636], [3.181, 0.056, 18.369], [4.877, 2.443, 19.691], [6.665, 4.904, 23.874], [1.41, 2.496, 21.869], [4.574, 6.71, 18.063], [10.302, 0.459, 18.276], [6.663, 1.088, 22.35], [10.162, 2.46, 23.822], [3.159, 7.712, 23.819], [6.662, -0.348, 23.876], [3.163, -0.346, 23.878], [4.911, -0.027, 22.058], [8.411, 2.496, 21.866], [6.232, 6.112, 16.216], [4.508, 7.668, 16.216], [9.944, 5.251, 18.351], [1.412, 2.641, 19.791], [4.88, 7.821, 19.822], [10.292, 1.079, 16.315], [7.88, 4.2, 12.692], [1.412, 9.001, 23.448], [8.412, 9.0, 23.447], [10.163, -0.349, 23.878], [5.248, 4.185, 18.635], [8.9, 9.638, 18.69], [6.614, 6.455, 20.099], [0.921, 2.935, 16.558], [10.271, 2.804, 18.294], [8.413, -0.029, 22.06], [3.052, 5.123, 18.625], [6.659, 5.524, 18.237], [10.161, 7.709, 23.816], [1.52, 7.838, 19.645], [7.814, 6.404, 14.63], [8.414, 3.754, 23.446], [6.423, 8.882, 19.319], [10.161, 4.903, 23.876], [3.337, 9.039, 19.715], [1.413, 3.753, 23.453], [3.195, 3.668, 19.973], [6.661, 2.464, 23.818], [3.138, 1.208, 20.193], [1.413, -0.03, 22.058], [1.414, 5.218, 22.06], [3.161, 2.463, 23.823], [10.164, 6.337, 22.346], [4.903, 7.748, 21.864], [10.47, 1.143, 20.196], [4.911, 5.222, 22.059], [1.005, 4.61, 19.459], [3.116, 7.216, 14.98], [1.183, 9.506, 18.497], [1.434, 2.764, 14.578], [8.164, 4.353, 18.562], [1.462, 6.042, 15.657], [1.508, 8.661, 14.576], [6.497, 1.403, 20.276], [6.87, 0.313, 18.079], [7.448, 3.287, 10.578], [7.982, 8.326, 12.546], [7.835, 3.828, 13.805], [8.277, 2.308, 19.473], [10.136, 6.944, 20.03], [10.224, 0.162, 14.526], [7.794, 3.389, 14.865], [6.852, 6.814, 15.23]]}, "run_times": ["melt and quench of 2 cells with the learned potential PET-MAD, 64 runs (159 atoms): 2,135 to 7,452 s each on 4 vCPUs (AMD EPYC, Intel Xeon).", "r²SCAN relaxation, 126 runs (159 atoms): 114 to 886 s each on 16 vCPUs (AMD EPYC, Intel Xeon).", "HSE06 single point, 4 runs (159 atoms): 567 to 666 s each on 16 vCPUs (AMD EPYC, Intel Xeon)."]}